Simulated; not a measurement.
{"formula": "LiBa3RuIrO9", "space_group": "P6_3mc", "property": "orbital make-up of the electronic states", "method": {"name": "r²SCAN, with Löwdin's projections of the states", "program": "our DFT code", "known_error": "In our tests on 61 crystals, our DFT code and VASP agreed within 0.05 eV on a centre and 1 point on a share nine times in ten, but another choice of orbitals often changes a share by 10 to 60% of itself, and typically moves a centre by 0.1 eV, or by 0.3 for an early metal's d and 0.7 for a metal's p."}, "notes": ["Our DFT code projects the states on free atoms' orbitals, made orthogonal by Löwdin's method, and our own script averages over energy, so counts and shares are approximate.", "A shell's centre is the mean energy of the middle 80% of its filled states, over all its element's atoms, and its marks are the means around their 10% and 90% points. Its count includes its share of the bonds, so a formally empty shell has one too.", "What a shell has below the lowest energy that is counted, as in the 2s bands of N, O and F, is left out, so its count can be short.", "Energies are from the valence-band top, and states are counted down to −12 eV, or −17 for Ba 5p. A shell may have gaps between its marks, so its centre is a mean and needn't be a level. Weight in a distant band can pull a mark far out, and the centre too.", "The shares of the highest filled and the lowest empty state are means over any states that are degenerate with them. Those within 0.3 eV can differ, since a flatter band nearby can outweigh that state.", "The rest of the states lies in shells that aren't named, such as most elements' outer s, or in no orbital, as between the atoms. Most metals' empty p shells aren't projected on, so their neighbours' counts and shares take in part of that weight.", "The empty d shell of Ba is projected on for the shares, and not for the counts.", "The d shell of Ba is wide enough to take in part of the neighbours' states, so its weight in the filled states can be too high.", "These states are calculated without spin–orbit coupling, which would split Ba 5p and Ir 5d.", "The remaining notes are on the crystal's structure and ground state.", "The magnetic orders were compared without spin–orbit coupling, which is strong on Ru and Ir, and can change which is lowest.", "r²SCAN can choose the wrong magnetic order, or give one to a crystal that really has none."], "caution": "The crystal's structure or ground state is in some doubt; see the notes after the results.", "structure": {"cell": {"a": 5.793, "c": 14.239}, "sites": [["Li", "2a", 0, 0, 0], ["Ba", "2a", 0, 0, 0.2539], ["Ba", "2b", "1/3", "2/3", 0.0889], ["Ba", "2b", "1/3", "2/3", 0.4143], ["Ru", "2b", "1/3", "2/3", 0.8509], ["Ir", "2b", "1/3", "2/3", 0.6565], ["O", "6c", 0.1744, 0.8256, 0.5867], ["O", "6c", 0.1738, 0.8262, 0.9175], ["O", "6c", 0.4831, 0.5169, 0.7504]], "relaxed_in": "r²SCAN", "starting_structure": "a calculated one from the Materials Project"}, "values": {"filled_shells": {"Ba 5p": {"electrons_per_atom": 5.9, "centre_eV": -11.43, "lower_mark_eV": -11.7, "upper_mark_eV": -10.4}, "Ru 4d": {"electrons_per_atom": 5.6, "centre_eV": -4.27, "lower_mark_eV": -6.3, "upper_mark_eV": -0.2}, "Ir 5d": {"electrons_per_atom": 6.1, "centre_eV": -5.15, "lower_mark_eV": -6.7, "upper_mark_eV": -0.5}, "O 2p": {"electrons_per_atom": 5.0, "centre_eV": -3.04, "lower_mark_eV": -6.0, "upper_mark_eV": -1.1}}, "shares_within_0.3_eV_of_the_valence_band_top_percent": {"O 2p": 53, "Ru 4d": 38, "Ir 5d": 3, "Ba 5d": 3, "the rest": 3}, "shares_within_0.3_eV_of_the_conduction_band_bottom_percent": {"Ir 5d": 45, "O 2p": 44, "Ba 5d": 5, "Ru 4d": 3, "the rest": 3}, "shares_of_the_highest_filled_state_percent": {"O 2p": 56, "Ru 4d": 39, "Ba 5d": 3, "Ir 5d": 1, "the rest": 2}, "shares_of_the_lowest_empty_state_percent": {"Ir 5d": 48, "O 2p": 39, "Ba 5d": 7, "Ru 4d": 4, "the rest": 2}}, "ground_state": {"method": "r²SCAN", "program": "our DFT code", "energy_above_hull_meV_per_atom": 0, "magnetic_order": "ferrimagnetic"}, "notes_on_the_results": {"notes": ["The highest energy at which Ba 5p holds most of the states is −11.12 eV, and the next band begins 4.10 eV above that.", "The remaining notes are on the crystal's structure and ground state.", "Without a U, the gap in r²SCAN of a compound with moments on an open d shell can be several times too narrow."]}, "run_times": {"this_property": ["Our DFT code, r²SCAN single point with density of states, 2 runs (30 atoms, 108 k-points, 484-point k-mesh for the density of states, spin-polarised): 3.0 to 4.5 min each on 16 vCPUs (Intel Xeon).", "Of these, the runs added for the analysis of the shells (methods run: r²SCAN) used 47 vCPU-minutes.", "Of these, the runs added for the analysis of the band edges (methods run: r²SCAN) used 71 vCPU-minutes.", "A calculation may also rest on runs that weren't added for it."]}}